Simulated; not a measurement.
{"formula": "CsLi2Br3", "space_group": "Immm", "property": "effective masses", "method": {"name": "r²SCAN+rVV10 without spin–orbit coupling or phonons, as the bare bands' conductivity masses, averaged over each edge's carriers at 300 K", "program": "The DFT code and BoltzTraP2 26.3.1", "known_error": "In our tests against HSE06 with spin–orbit coupling, r²SCAN's mean masses were 8% off for the electrons of 12 semiconductors and 13% off for the holes of nine, which were mostly too light."}, "notes": ["A carrier's mass is the harmonic mean over directions.", "The distance to the next band is the least at one k-point, among the states within 0.1 eV of the edge.", "The remaining notes are on the crystal's structure and ground state.", "The gap of a halide in r²SCAN+rVV10 is typically 25 to 35% too narrow, by our tests."], "values": {"electron_mass_mₑ": 0.38, "electron_masses_by_direction_mₑ": {"along a": 0.36, "along c": 0.39, "along b": 0.4}, "electron_density_of_states_mass_mₑ": 0.37, "effective_density_of_conduction_states_at_300_K_per_cm3": 5.7e+18, "conduction_bottom_at": "Γ", "distance_to_the_next_conduction_band_eV": 0.84, "hole_mass_mₑ": 1.2, "hole_masses_by_direction_mₑ": {"along b": 0.71, "along a": 1.4, "along c": 2.5}, "hole_density_of_states_mass_mₑ": 1.3, "effective_density_of_valence_states_at_300_K_per_cm3": 3.6e+19, "valence_top_at": "Γ", "distance_to_the_next_valence_band_eV": 0.45}, "structure": {"cell": {"a": 4.655, "b": 5.577, "c": 13.09}, "sites": [["Cs", "2a", 0, 0, 0], ["Li", "4i", 0, 0, 0.3076], ["Br", "2c", 0.5, 0.5, 0], ["Br", "4j", 0.5, 0, 0.221]], "relaxed_in": "r²SCAN+rVV10", "starting_structure": "a calculated one from the Materials Project"}, "ground_state": {"method": "r²SCAN+rVV10", "program": "dft", "energy_above_hull_meV_per_atom": 4, "magnetic_order": "none"}, "run_times": {"this_property": ["r²SCAN+rVV10 single point with band energies, 2 runs (6 atoms, 48 k-points): 5 s (bands at 39 k-points) and 8 s (bands at 65 k-points) on 4 vCPUs (AMD EPYC).", "r²SCAN+rVV10 single point with band energies, 4 runs (6 atoms, 48 k-points): from 6 s (bands at 264 k-points) to 9 s (bands at 269 k-points) on 16 vCPUs (AMD EPYC), summing to 27 s.", "BoltzTraP2, band interpolation and Boltzmann transport (6 atoms, 4 bands, 613 irreducible k-points): 21 s on 4 vCPUs (AMD EPYC).", "Together these used 9.5 vCPU-minutes."]}}